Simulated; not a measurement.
{"formula": "BaTiO3", "space_group": "P4mm", "property": "point defect", "of": {"defect": "Zr on Ti's site"}, "method": {"name": "r²SCAN supercell at one k-point, searched from several starting structures in PBEsol, corrected for its size, and set against HSE06's band edges, with the energies of the states that are stable or nearly so from a larger supercell of 130 atoms", "program": "VASP 6.6.1, with our DFT code for the band edges and the permittivity, and pydefect 0.10.1 for the correction", "known_error": "Twenty-nine levels of Ti to Cu, nearly all in tetrahedral semiconductors, were 0.2 eV from measured ones on average, but both in gaps of over 3.5 eV were 0.8 too high; formation energies were 0.5 eV off for Schottky and Frenkel pairs, nearly all in halides, and a like calculation of neutral oxygen vacancies was 0.8 eV off; those tests had no larger supercell and no 4d or 5d guest."}, "notes": ["Charges from +2 to −2 were calculated, in a supercell of 60 atoms whose images lie 9.8 Å apart. There, at one mean-value k-point, away from Γ, VASP relaxed 21 defect structures with PBEsol, and then, with r²SCAN, the best at each charge that the defect held. A relaxation stops, often at its first step in the second functional, once it is predicted to gain under 4 meV more in the first or 8 meV in the second, and that gain is counted. One that runs out of steps may have up to 50 meV left. The size correction (after Kumagai and Oba) uses a static permittivity taken as 21 to over 200 by axis. In our DFT code's perturbation theory with r²SCAN a polar vibration is imaginary, at 129i cm⁻¹, so the crystal has no static permittivity of its own, and that vibration is taken as real and very soft.", "Where Zr has a partly filled d or f shell, its levels are less sure, since r²SCAN misplaces such a shell.", "O₂ is taken as no richer than at 1000 K and 1 bar, and all else is at 0 K.", "An electron that might trap itself beside it wasn't sought. Only the nearest neighbours are listed, so longer bonds may be left out. In such a compound of Ti, HSE06's gap may be too wide as well as too narrow, and the levels' depths err with it. The edges' error also passes into the formation energies of charged states, and of those with a shallow or localised carrier.", "The remaining notes are on the crystal's structure and ground state.", "The gap in r²SCAN is typically 20 to 30% too narrow, by our tests."], "caution": "Some of these results are doubtful; see the notes after them.", "structure": {"cell": {"a": 3.972, "c": 4.113}, "sites": [["Ba", "1a", 0, 0, 0], ["Ti", "1b", 0.5, 0.5, 0.4819], ["O", "1b", 0.5, 0.5, 0.0391], ["O", "2c", 0.5, 0, 0.5222]], "relaxed_in": "r²SCAN", "starting_structure": "a measured one from the Crystallography Open Database"}, "values": {"host_band_gap_eV": 3.31, "stable_charges": [0], "transition_levels": [], "formation_energy_with_fermi_level_at_valence_band_top_eV": {"0": 0.07}, "formation_energy_with_fermi_level_in_mid_gap_eV": 0.07, "growth_for_these_energies": {"favours_the_defect": "most", "chemical_potentials_from_elements_at_0_K_eV": {"Zr": -1.23, "Ti": -0.27}, "in_equilibrium_with": ["solid Ba₂ZrTiO₆ from the Materials Project"]}}, "ground_state": {"method": "r²SCAN", "program": "our DFT code", "energy_above_hull_meV_per_atom": 0, "magnetic_order": "none"}, "notes_on_the_results": {"notes": ["By its imaginary polar vibration the perfect crystal would distort at 0 K, and these numbers are for the undistorted form.", "Aligned by the mean electrostatic potential, HSE06's valence-band top lies 0.71 eV below r²SCAN's, and its conduction-band bottom 0.42 eV above r²SCAN's, whose gap is 2.18 eV with the supercell's settings. Unless it is said below, a deep level stays put while those edges move, so its depth changes by that edge's shift.", "With r²SCAN, VASP also relaxed the states that are stable or nearly so in a larger supercell, of 130 atoms whose images lie 12.6 Å apart, and corrected them likewise. That changed their energies by −0.08 eV at +1 with the hole trapped and −0.01 eV at 0. The results include those changes, while the structures, the relaxation that follows a capture and any other state's energy are the first cell's. Counting from the valence-band top, the first cell alone gave (+1/0) at 0.18 eV. Not all of that is settled.", "At a charge of 0, it has 6 O at 2.04 to 2.20 Å, where Ti had 6 O at 1.82 to 2.29 Å. At a charge of +1 the defect has the localised hole. 52% of its orbital is on one O, with 33% in all on four more O nearby. The first O's 2 bonds to Ti, of 1.97 to 2.01 Å, lengthen by 0.09 Å, and its 4 bonds to Ba, of 2.79 to 2.91 Å, lengthen by 0.02 Å.", "The following capture's numbers are only for information, and aren't settled, since the energy of one of its two charges isn't. At a charge of +1 the defect can capture an electron from the conduction-band bottom, which frees 3.06 eV. The atoms then move, by 1.5 amu^½ Å in mass-weighted distance, and give 0.69 eV to phonons, so the emission peaks at 2.37 eV. Of that relaxation, 0.30 eV is the correction for the cell's size, mostly for the ions' polarisation beyond it. The motion and its forces are only those within the cell. By the forces that set off that motion, the phonons' mean energy is 60 meV, and so the Huang–Rhys factor is 11. That makes the band 0.48 eV wide at half its height in the cold, and 0.53 eV at 300 K. The two states' parabolas cross 2.0 eV up, which is the classical barrier to capture without light. Any error in HSE06's gap passes into these energies.", "A hole traps itself beside it by 0.25 eV, and in the perfect crystal by perhaps 0.20 eV, so the defect hardly binds it, and the energy and levels at a charge of +1 aren't counted.", "These numbers aren't settled, and are only for information. With the Fermi level at the valence-band top, the formation energy came out at 0.72 eV at a charge of +2 and −0.17 eV at +1. A localised carrier's energy is from an orbital of the distorted cell without it, and moves with its band edge from r²SCAN to HSE06. Counted from the valence-band top, the runs put the level (+1/0) at 0.25 eV.", "Another form of this crystal is 2 meV per atom lower, so this one may be unstable to a distortion that this supercell can't hold.", "This defect has settled charges or levels only in r²SCAN, so no other functional confirms them."]}, "run_times": {"this_property": ["Our DFT code, r²SCAN single point (5 atoms, 128 k-points): 5 s on 4 vCPUs (AMD EPYC).", "Our DFT code, HSE06 single point (5 atoms, 128 k-points): 11 s on 16 vCPUs (AMD EPYC).", "Our DFT code, r²SCAN single point with band energies (5 atoms, 250 k-points, bands at 4 k-points): 5 s on 4 vCPUs (AMD EPYC).", "Our DFT code, r²SCAN DFPT Γ-point phonons, permittivity and Born charges with their ground state (5 atoms, 250 k-points, further k-points of its own for the field's response): 31 s on 4 vCPUs (Intel Xeon).", "pydefect, finite-size charge corrections, 25 runs: 2 to 8 s each on 4 vCPUs, summing to 61 s.", "Its runs, timed or not, include those on the perfect crystal, and any on an element, but not those behind its hull of competing phases."]}}